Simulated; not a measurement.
{"material": "amorphous In₅₄Zn₃₄Si₆Sn₆ oxide", "nominal_atomic_percent": {"In": 22.59, "O": 58.16, "Si": 2.51, "Sn": 2.51, "Zn": 14.23}, "how_its_cells_were_made": "The learned potential PET-MAD-S 1.6 cooled 6 melts of about 99 atoms (starting temperature 2900 to 3300 K) at 63 to 200 K/ps, with its pressure corrected to DFT's, to 45% of their starting temperature, and then to 300 K in a few ps. VASP, in r²SCAN+rVV10 without spin, then relaxed each glass's atoms and volume at 0 K. Springs kept the hot anions from pairing. So fast a quench leaves more disorder than a real glass has, and the composition may really crystallise or unmix.", "cell": "Number 2 of 6. One cell's values scatter about the glass's.", "atoms_in_the_cell": {"In": 22, "O": 57, "Si": 3, "Sn": 2, "Zn": 14}, "structure": {"method": "A learned potential's quench, last relaxed in r²SCAN+rVV10 by our DFT code.", "cubic_cell_side_angstrom": 10.826, "positions_angstrom": {"In": [[5.38, 0.36, 6.57], [10.75, 10.47, 6.01], [0.47, 5.85, 3.66], [2.52, 6.44, 10.13], [5.39, 7.4, 5.56], [4.42, 8.82, 10.61], [8.92, 7.24, 6.24], [7.73, 0.84, 3.75], [0.01, 4.34, 6.57], [10.36, 1.7, 8.52], [8.38, 4.66, 4.51], [1.5, 9.78, 2.91], [5.58, 2.87, 4.05], [4.98, 3.65, 10.42], [7.38, 9.05, 0.82], [6.58, 6.83, 9.29], [8.5, 5.9, 1.11], [10.74, 1.95, 3.84], [8.89, 8.53, 3.59], [0.08, 3.74, 0.61], [2.29, 0.91, 10.42], [2.9, 3.61, 2.01]], "O": [[4.21, 7.34, 9.14], [6.53, 8.88, 9.67], [0.6, 1.73, 6.59], [7.29, 9.75, 2.89], [1.25, 10.45, 0.88], [8.85, 3.86, 0.29], [8.39, 2.41, 8.53], [4.69, 4.55, 1.42], [6.96, 0.28, 7.99], [9.34, 6.45, 4.04], [8.92, 8.21, 8.04], [8.64, 6.16, 9.79], [3.94, 4.34, 8.74], [1.27, 0.42, 4.41], [8.72, 10.42, 10.64], [7.35, 7.94, 5.08], [10.71, 3.81, 8.59], [3.28, 7.49, 0.92], [5.71, 0.72, 4.6], [2.19, 2.01, 8.6], [3.37, 6.52, 6.1], [6.21, 1.9, 10.07], [3.01, 9.99, 9.42], [0.14, 1.71, 10.54], [10.21, 10.02, 2.67], [3.72, 2.06, 0.53], [6.39, 1.94, 2.25], [6.52, 4.62, 9.22], [9.35, 0.83, 5.02], [1.99, 4.47, 10.8], [0.76, 6.21, 5.85], [7.37, 4.85, 2.6], [10.64, 5.62, 1.58], [6.18, 6.37, 7.24], [4.87, 9.21, 6.5], [2.48, 5.26, 3.39], [10.14, 8.69, 5.29], [3.34, 1.09, 6.36], [6.56, 6.96, 0.72], [9.07, 7.91, 1.48], [5.88, 2.47, 7.47], [1.8, 8.4, 7.22], [1.03, 2.69, 2.17], [8.85, 5.14, 6.6], [1.66, 5.98, 8.22], [10.49, 3.93, 4.52], [3.5, 10.0, 3.39], [7.54, 2.84, 4.64], [9.22, 1.69, 2.23], [3.56, 2.7, 3.81], [5.38, 9.99, 1.13], [10.63, 10.49, 8.17], [1.24, 7.72, 2.88], [5.16, 4.48, 5.44], [2.22, 3.63, 6.49], [4.96, 7.37, 3.46], [0.75, 7.8, 10.17]], "Si": [[6.9, 1.8, 8.6], [1.94, 6.82, 6.83], [2.18, 2.05, 6.96]], "Sn": [[10.13, 0.31, 1.01], [5.45, 4.5, 7.42]], "Zn": [[8.12, 9.76, 8.78], [3.67, 8.76, 7.84], [3.14, 7.08, 2.79], [1.98, 4.03, 8.81], [0.21, 7.62, 1.21], [5.39, 1.04, 0.91], [7.79, 3.02, 1.61], [8.62, 4.32, 9.11], [5.3, 9.46, 3.12], [5.7, 6.02, 2.2], [1.14, 9.3, 8.93], [10.01, 7.31, 9.27], [3.22, 4.64, 5.09], [3.28, 0.83, 4.33]]}}, "density": {"method": "The volume that VASP's r²SCAN+rVV10 gave after the learned potential's quench.", "known_error": "It was 4% from the measured density (root mean square) in 45 oxide glasses and dense films.", "g_per_cm3": 6.12}, "thermal_conductivity": {"method": "Calculated by the harmonic theory of Allen and Feldman, in r²SCAN+rVV10 without spin, by our plane-wave PAW DFT code. That relaxed the cell's atoms again at its volume, to 0.003 eV/Å, and found its force constants by perturbation theory, at 500 eV and Γ. They were interpolated to 4×4×4 wavevectors, with the long-ranged forces of the Born charges. A mode's diffusivity sums its couplings to the others by the heat flux, and we gave that sum's delta function a Gaussian's standard deviation of 1 meV, which is four spacings of the lower half of the modes. The modes have Bose–Einstein statistics, and the structure is frozen at every temperature. Anharmonicity, the long free paths of sound waves, any electrons' heat and a film's interfaces are left out.", "known_error": "It usually reads low, and it failed its check on films. For about 55 bulk oxide glasses at room temperature, it gave a median 0.8 of the measured value, and 0.65 to 1.1 for eight in ten. About a quarter of those were measured as diffusivities, which we multiplied by our own heat capacities. For 19 oxide and nitride films the median was 0.8 too, but that range was 0.5 to 1.6, and it predicted the changes between one laboratory's films no better than assuming none. In–Zn and In–Ga–Zn oxides read 0.45 to 0.75, and no oxide of Hf or Zr could be checked. Other temperatures are nearly unchecked, and the cold values can be much lower still, as Si₃N₄'s was at 100 K.", "at_300_k_w_per_m_k": 0.758, "along_x_y_and_z_at_300_k_w_per_m_k": [0.774, 0.759, 0.742], "by_temperature_w_per_m_k": {"100 K": 0.448, "150 K": 0.576, "200 K": 0.661, "250 K": 0.719, "300 K": 0.758, "400 K": 0.806, "500 K": 0.831, "600 K": 0.846}}, "dielectric_response": {"method": "Perturbation theory in r²SCAN+rVV10 by our DFT code, on a shifted 2×2×2 mesh, with the ions' part from the harmonic modes at Γ. One soft mode can dominate that part in a cell.", "known_error": "These weren't themselves checked against measurements. In 356 oxide cells both constants were a median 2% above those of a method in VASP, whose static constant erred by about 25% against measured oxides. That one was 1.6 to 1.8 times too high for five of nine films with much La or Zr, and only 0.4 to 0.6 of the four highest measured constants, those of Nb₂O₅, SrTa₂O₆, LaLuO₃ and a bismuth borate.", "electronic_dielectric_constant": 4.19, "static_dielectric_constant": 21.1, "mean_born_charges_e": {"In": 3.19, "O": -2.06, "Si": 3.27, "Sn": 3.76, "Zn": 2.15}}, "notes_on_the_results": {"remarks": ["1 of the 6 melts showed Bragg peaks at first, and ended amorphous only when cooled again, faster."]}, "run_times": ["r²SCAN+rVV10 relaxation, perturbation theory with a field and Allen–Feldman sums in our DFT code (98 atoms): 699 s on 16 vCPUs (AMD EPYC)."]}